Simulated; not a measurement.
{"formula": "Ti2Ta4C3S3", "space_group": "C2/c", "property": "plasma frequency and Fermi velocity", "method": {"name": "r²SCAN", "program": "The DFT code and BoltzTraP2 26.3.1", "known_error": "In our tests on 28 metals, its plasma frequencies missed the measured ones by 13% in the median and were mostly too high, most of all in the magnets Fe and FeSn, at 1.7 and 2.6 times the measured."}, "notes": ["BoltzTraP2 interpolated the bands from 3944 irreducible k-points. The sums over the Fermi surface are at 300 K, without spin–orbit coupling. The plasma frequency is Drude's, unscreened. All electrons are taken to have one mean free path λ, which isn't calculated. Correlations that make electrons heavier are left out."], "structure": {"cell": {"a": 9.851, "b": 5.695, "c": 11.811, "beta": 106.17}, "sites": [["Ti", "8f", 0.0503, 0.0822, 0.9041], ["Ta", "8f", 0.1147, 0.415, 0.0942], ["Ta", "8f", 0.2195, 0.4175, 0.4058], ["C", "4c", 0.25, 0.25, 0], ["C", "8f", 0.0817, 0.2455, 0.5], ["S", "4e", 0, 0.5868, 0.25], ["S", "8f", 0.1649, 0.0818, 0.2499]], "relaxed_in": "r²SCAN", "starting_structure": "a calculated one from the Open Quantum Materials Database"}, "values": {"plasma_frequency_eV": 4.39, "rms_fermi_velocity_1e5_m_per_s": 5.72, "resistivity_times_mean_free_path_1e-16_ohm_m2": 15.2, "lowest_plasma_frequency_eV": 3.0, "highest_plasma_frequency_eV": 4.97, "resistivity_times_mean_free_path_along_best_axis_1e-16_ohm_m2": 12.1, "resistivity_times_mean_free_path_along_worst_axis_1e-16_ohm_m2": 29.9}, "ground_state": {"method": "r²SCAN", "program": "dft", "energy_above_hull_meV_per_atom": 51, "magnetic_order": "none"}, "notes_on_the_results": {"notes": ["The plasma frequency is 4.97 eV along a, 4.91 along b and 3.00 normal to the ab plane, with a root mean square of 4.39. On their own k-mesh, these sums have 0.30 states per eV and atom at the Fermi level.", "The resistivity times λ is 12.1 × 10⁻¹⁶ Ω m² along a, 12.3 along b and 29.9 normal to the ab plane, with a harmonic mean of 15.2."]}, "run_times": {"this_property": ["r²SCAN single point with band energies, 13 runs (24 atoms, 144 k-points): from 30 s (bands at 72 k-points) to 3.0 min (bands at 986 k-points) on 16 vCPUs (Intel Xeon), summing to 21 min.", "BoltzTraP2, band interpolation and Boltzmann transport, 4 runs (24 atoms, 13 bands): from 5 s (481 irreducible k-points) to 13 s (1,392 irreducible k-points) on 4 vCPUs (AMD EPYC), summing to 30 s.", "BoltzTraP2, band interpolation and Boltzmann transport (24 atoms, 13 bands, 3,944 irreducible k-points): 34 s on 32 vCPUs (AMD EPYC).", "Together these used 5.9 vCPU-hours."]}}